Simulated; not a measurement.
{"formula": "LaI2Br", "space_group": "Cmcm", "property": "relaxed structure and formation energy", "method": {"name": "r²SCAN+rVV10", "program": "our DFT code", "known_error": "On layered crystals in our tests, it missed measured formation enthalpies by 0.08 eV per atom and volumes by 1.9% on average. Its competing phases and elements may have used any of our builds. Put on one zero, their energies agreed within 0.13 meV per atom in nine of ten, but about one magnetic run in fifty ended in another state."}, "notes": ["A learned potential took the relaxation's first steps, and DFT finished it. No distortion of lower symmetry was looked for, except any that an order of spins or orbitals brings, so the crystal may be unstable against one.", "The values with spin–orbit coupling rest on a further run, with no atom moved. All the others leave it out. In our tests on six compounds, our DFT code and VASP differed by 0.01 eV per atom on average in the coupling's effect on the formation energy.", "The hull is built from a list of measured and predicted phases of these elements, in the same method. Most of those were relaxed by a learned potential and then loosely by DFT, which in a few left the potential's cell as it was.", "Our list of phases has no other structure of this formula, so none was compared.", "The gap of a halide in r²SCAN+rVV10 is typically 25 to 35% too narrow, by our tests.", "With spin–orbit coupling a gap in r²SCAN+rVV10 is usually too narrow, so it needn't be nearer the real one than the gap without."], "structure": {"cell": {"a": 4.335, "b": 13.704, "c": 9.965}, "sites": [["La", "4c", 0, 0.2399, 0.25], ["I", "8f", 0, 0.1387, 0.5634], ["Br", "4c", 0, 0.5925, 0.25]], "relaxed_in": "r²SCAN+rVV10", "before_relaxation": {"source": "a calculated one, made by putting other elements into a structure from the Materials Project or the Crystallography Open Database and relaxing it with the learned potential PET-OMat", "space_group": "Cmcm", "cell": {"a": 4.391, "b": 14.818, "c": 10.061}, "sites": [["La", "4c", 0, 0.2425, 0.25], ["I", "8f", 0, 0.1459, 0.5637], ["Br", "4c", 0, 0.608, 0.25]]}}, "values": {"formation_energy_eV_per_atom": -1.941, "energy_above_hull_meV_per_atom": 8, "cohesive_energy_eV_per_atom": 4.1, "band_gap_eV": 2.61, "gap_is_direct": false, "least_direct_gap_eV": 2.76, "density_g_per_cm3": 5.3, "volume_Å3_per_atom": 37.0, "magnetic_order": "none", "formation_energy_with_spin_orbit_eV_per_atom": -1.928, "band_gap_with_spin_orbit_eV": 2.41, "least_direct_gap_with_spin_orbit_eV": 2.61, "dimensions_of_bonding": 2, "is_polar": false, "nearest_neighbours_Å": {"La–Br": 2.96, "La–I": 3.3}, "neighbours": {"La": "2 Br at 2.96 Å (94° apart) and 6 I (4 at 3.30 and 2 at 3.42 Å)", "I": "3 La (2 at 3.30 and 1 at 3.42 Å)", "Br": "2 La at 2.96 Å (94° apart)"}, "lowest_mixture_of_other_formulas": [{"formula": "LaI3", "space_group": "Cmcm", "share_of_atoms": 0.667, "formation_energy_eV_per_atom": -1.773, "structure_is_from": "the Materials Project"}, {"formula": "LaBr3", "space_group": "P6_3/m", "share_of_atoms": 0.333, "formation_energy_eV_per_atom": -2.301, "structure_is_from": "the Materials Project"}], "energy_above_that_mixture_meV_per_atom": 8}, "notes_on_the_results": {"notes": ["Through its 6 I and 2 Br, La shares faces with 2 La, and edges with 4 La.", "The strongest bonds, judged by their lengths, form layers, and the shortest contact between those is I–I at 4.01 Å.", "The formation energy is relative to double hcp La, solid I₂ and solid Br₂.", "No moments survive from a start with parallel spins.", "The band gap is indirect, from Γ to the zone-boundary point k = (0, 1, 0). The least direct gap lies at the zone-boundary point k = (0, 1, 0). Here k is in the reciprocal axes of the conventional cell."]}, "run_times": {"relaxation_and_ground_state": ["The learned potential PET-MAD, first guess at the structure, which DFT may not use (8 atoms): 11 s on 4 vCPUs (AMD EPYC).", "Our DFT code, r²SCAN+rVV10 single point, 2 runs (8 atoms): 9 s (24 k-points) and 10 s (45 k-points, spin-polarised) on 4 vCPUs (AMD EPYC).", "Our DFT code, r²SCAN+rVV10 relaxation (8 atoms, 45 k-points, 7 steps): 18 s on 4 vCPUs (AMD EPYC).", "Our DFT code, r²SCAN+rVV10 relaxation (8 atoms, 144 k-points, 3 steps): 9 s on 16 vCPUs (AMD EPYC).", "Our DFT code, r²SCAN+rVV10 single point with band energies (8 atoms, 48 k-points, bands at 62 k-points): 6 s on 16 vCPUs (AMD EPYC).", "Our DFT code, r²SCAN+rVV10 single point with band energies (8 atoms, 48 k-points, bands at 9 k-points): 9 s on 4 vCPUs (Intel Xeon).", "Our DFT code, r²SCAN+rVV10+SOC single point with band energies, 2 runs (8 atoms, 24 k-points): 10 s (bands at 10 k-points) and 13 s (with a search for the band edges over many further k-points) on 16 vCPUs (AMD EPYC).", "Together these used 14 vCPU-minutes."]}}